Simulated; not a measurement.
{"material": "amorphous Si₆₄Ge₃₆ oxide", "family": "silicate glasses and oxynitrides", "design": {"base": "Si", "second": "Ge", "second_percent": 36, "third": null, "third_percent": 0, "fourth": null, "fourth_percent": 0, "nitrogen": 0}, "nominal_atomic_percent": {"Ge": 12.0, "O": 66.67, "Si": 21.33}, "method": "One cell of this glass, which learned potentials quenched from the melt and DFT then relaxed. One cell's values scatter about the glass's. Springs kept the hot anions from pairing. So fast a quench leaves more disorder than a real glass has, and the composition may really crystallise or unmix. VASP then calculated the cells in r²SCAN+rVV10 at one k-point, without spin. A cell counts as relaxed if no force is over 0.15 eV/Å. A learned potential proposes how the ions follow a strain or a field, and directions in which it slides are pinned. That can leave one cell's modulus a fifth too high. The moduli are Voigt's averages, an upper bound. Neighbours are counted within 1.32 times the cation's usual distance to its three nearest anions, and their means are over the cations. The mean bond length averages each kind of bond's median. The formation energy is from the elements' crystals and molecules, whose runs had their own cutoff and k-meshes, with no correction. The electrons' responses are plain r²SCAN's. The spectrum is of independent electrons on a finer mesh, with the empty bands raised by HSE06's shift. Tauc's line is fitted where α is 30,000 to 200,000 per cm, and no gap is given where it ends well below the cells' lowest transitions. The index is at 633 nm, from ε∞ in a finite field, with that spectrum's dispersion.", "check_against_measurements": {"summary": "Against measurements on dense films and bulk glasses of oxides and oxynitrides, this method's mean error, and its root-mean-square error in a change, were: density 1% low and 5% (45 cases); Young's modulus 18% low and 21% (29 cases); index 1% high and 3% (34 cases); dielectric constant κ 3% low and 37% (76 cases); Tauc gap 13% low and 23% (31 cases, and 1 with no value). Over amorphous materials of all sorts, they were 1% high and 2% for 50 bond lengths, and 1% high and 13% for 53 coordination numbers. No formation energy or thermal conductivity was compared.", "properties": {"density": {"bar": "met", "least_change_taken_as_resolved": "12%"}, "Young's modulus": {"bar": "missed, with an error in a change of 21% (23% among films), against a bar of 11% and 64% for predicting no change", "least_change_taken_as_resolved": "26%"}, "refractive index": {"bar": "missed, with an error in a change of 4.1% among films, against a bar of 3.5% and 19% for predicting no change", "least_change_taken_as_resolved": "7%"}, "dielectric constant κ": {"bar": "missed, with an error in a change of 37% (45% among films), against a bar of 15% and 90% for predicting no change", "least_change_taken_as_resolved": "57%"}, "Tauc gap": {"bar": "missed, with an error in a change of 23%, against a bar of 9% and 39% for predicting no change", "least_change_taken_as_resolved": "26%"}, "mean bond length": {"bar": "missed, with an error in a change of 2.7% among films, against a bar of 2% and 22% for predicting no change", "least_change_taken_as_resolved": "4%"}, "mean coordination number": {"bar": "missed, with an error in a change of 13% (15% among films), against a bar of 10% and 69% for predicting no change", "least_change_taken_as_resolved": "17%"}}}, "atoms_in_the_cell": {"Ge": 12, "O": 66, "Si": 21}, "density_g_per_cm3": 2.876, "youngs_modulus_gpa": 68.609, "mean_coordination": 4.0, "mean_bond_length_angstrom": 1.664, "formation_energy_ev_per_atom": -2.544, "static_dielectric_constant": 4.505, "refractive_index": 1.537, "tauc_gap_ev": 5.931, "bulk_modulus_gpa": 41.068, "shear_modulus_gpa": 28.082, "electronic_dielectric_constant": 2.332, "hse06_gap_between_levels_at_gamma_ev": 6.171, "failures": [], "structure_from_the_learned_potential": {"cubic_cell_side_angstrom": 11.357, "positions_angstrom": {"Ge": [[4.205, 4.271, 6.018], [6.212, 0.535, 5.778], [7.626, 9.485, 3.082], [9.604, 3.747, 8.398], [5.47, 8.756, 5.433], [7.59, 4.541, 3.539], [1.436, 11.175, 11.311], [2.67, 8.918, 1.85], [4.227, 6.754, 0.339], [10.478, 5.628, 2.919], [5.534, 9.538, 0.941], [3.345, 2.077, 1.463]], "O": [[4.141, 9.859, 1.939], [3.058, 7.222, 1.588], [0.513, 4.529, 11.351], [9.063, 4.65, 2.618], [5.61, 7.829, 0.531], [1.735, 9.545, 0.517], [8.305, 2.938, 9.222], [7.793, 1.105, 6.177], [2.7, 0.943, 0.318], [10.893, 8.646, 4.665], [6.272, 0.157, 8.689], [6.009, 7.388, 6.351], [10.512, 6.078, 4.595], [3.882, 3.002, 4.874], [3.128, 1.318, 3.01], [4.844, 5.136, 0.401], [5.217, 1.53, 6.834], [10.43, 7.262, 6.899], [2.865, 0.499, 5.451], [0.239, 2.433, 1.626], [11.14, 0.308, 0.242], [1.407, 7.165, 5.656], [10.599, 9.754, 8.964], [1.762, 9.16, 3.313], [6.228, 4.321, 2.502], [8.757, 7.899, 8.803], [1.24, 10.469, 7.177], [2.242, 3.406, 9.759], [10.576, 6.809, 1.645], [8.063, 6.039, 6.952], [8.155, 10.181, 9.931], [11.267, 11.082, 3.891], [3.411, 6.996, 10.179], [6.062, 10.199, 6.208], [5.878, 4.684, 6.341], [3.735, 11.013, 7.835], [9.395, 3.256, 6.737], [9.817, 1.617, 4.733], [2.549, 3.621, 1.436], [7.076, 3.685, 0.078], [6.919, 10.28, 1.702], [1.269, 5.783, 9.139], [10.777, 9.373, 2.096], [9.69, 8.525, 11.208], [5.325, 0.802, 4.294], [4.973, 2.513, 1.053], [1.497, 10.983, 9.603], [2.088, 1.687, 7.638], [5.573, 10.416, 10.807], [11.208, 3.403, 8.984], [7.705, 3.199, 4.638], [8.58, 10.624, 4.02], [3.556, 5.73, 5.309], [9.46, 2.438, 0.133], [3.451, 3.948, 7.546], [9.672, 5.456, 8.763], [0.594, 4.77, 2.674], [7.254, 5.976, 4.463], [3.746, 8.422, 5.396], [4.24, 1.912, 9.166], [6.254, 8.751, 3.868], [1.459, 8.392, 8.935], [9.515, 0.898, 2.224], [3.145, 6.963, 7.597], [7.301, 1.114, 10.889], [8.501, 8.172, 2.33]], "Si": [[5.765, 3.934, 0.998], [9.856, 8.232, 1.423], [2.987, 2.731, 8.51], [0.962, 3.861, 1.403], [8.017, 2.55, 10.77], [6.766, 6.008, 6.014], [6.87, 11.121, 10.13], [4.869, 0.758, 8.225], [0.204, 9.545, 3.505], [9.326, 9.097, 9.731], [2.435, 0.221, 7.001], [2.317, 7.022, 8.987], [11.175, 7.275, 5.47], [10.415, 1.516, 1.039], [8.676, 2.347, 5.612], [0.917, 4.339, 9.792], [0.835, 9.853, 8.657], [2.982, 7.085, 5.993], [9.786, 0.367, 3.723], [9.227, 6.701, 7.836], [3.799, 1.425, 4.474]]}}, "structure_relaxed_by_dft": {"cubic_cell_side_angstrom": 11.327, "positions_angstrom": {"Ge": [[4.188, 4.248, 5.996], [6.21, 0.544, 5.751], [7.617, 9.465, 3.076], [9.58, 3.742, 8.385], [5.451, 8.738, 5.414], [7.549, 4.542, 3.533], [1.436, 11.132, 11.269], [2.661, 8.89, 1.862], [4.216, 6.734, 0.344], [10.445, 5.61, 2.913], [5.516, 9.529, 0.948], [3.341, 2.06, 1.442]], "O": [[4.121, 9.853, 1.949], [3.048, 7.19, 1.601], [0.51, 4.518, 0.011], [9.02, 4.649, 2.601], [5.594, 7.817, 0.538], [1.727, 9.505, 0.52], [8.269, 2.944, 9.194], [7.789, 1.11, 6.171], [2.699, 0.939, 0.283], [10.85, 8.628, 4.666], [6.271, 0.154, 8.654], [5.986, 7.379, 6.352], [10.459, 6.059, 4.592], [3.863, 2.99, 4.839], [3.114, 1.293, 2.982], [4.832, 5.117, 0.379], [5.207, 1.538, 6.804], [10.398, 7.243, 6.899], [2.868, 0.481, 5.423], [0.26, 2.402, 1.619], [11.107, 0.295, 0.213], [1.391, 7.129, 5.639], [10.563, 9.741, 8.927], [1.759, 9.131, 3.329], [6.178, 4.321, 2.51], [8.715, 7.889, 8.791], [1.232, 10.43, 7.133], [2.238, 3.381, 9.753], [10.581, 6.798, 1.648], [8.038, 6.013, 6.955], [8.137, 10.167, 9.939], [11.25, 11.072, 3.896], [3.398, 6.994, 10.158], [6.058, 10.179, 6.184], [5.859, 4.666, 6.333], [3.737, 10.974, 7.798], [9.382, 3.271, 6.718], [9.794, 1.649, 4.703], [2.559, 3.615, 1.443], [7.077, 3.695, 0.1], [6.911, 10.27, 1.7], [1.273, 5.756, 9.112], [10.756, 9.366, 2.1], [9.695, 8.507, 11.176], [5.325, 0.802, 4.262], [4.97, 2.495, 1.035], [1.51, 10.936, 9.561], [2.08, 1.669, 7.618], [5.544, 10.402, 10.778], [11.182, 3.387, 8.966], [7.665, 3.199, 4.634], [8.563, 10.608, 4.025], [3.554, 5.712, 5.276], [9.448, 2.436, 0.122], [3.428, 3.935, 7.525], [9.651, 5.447, 8.77], [0.587, 4.736, 2.694], [7.227, 5.978, 4.462], [3.726, 8.402, 5.366], [4.236, 1.899, 9.141], [6.242, 8.717, 3.851], [1.437, 8.356, 8.894], [9.492, 0.88, 2.206], [3.146, 6.941, 7.57], [7.266, 1.129, 10.865], [8.49, 8.148, 2.322]], "Si": [[5.748, 3.924, 0.997], [9.85, 8.216, 1.42], [2.978, 2.716, 8.493], [0.969, 3.841, 1.416], [7.996, 2.555, 10.747], [6.741, 5.996, 6.016], [6.848, 11.102, 10.108], [4.867, 0.753, 8.193], [0.203, 9.531, 3.516], [9.301, 9.085, 9.711], [2.431, 0.209, 6.969], [2.315, 7.0, 8.957], [11.131, 7.252, 5.465], [10.394, 1.502, 1.024], [8.657, 2.36, 5.6], [0.918, 4.322, 9.781], [0.827, 9.82, 8.615], [2.969, 7.062, 5.965], [9.765, 0.38, 3.716], [9.196, 6.686, 7.838], [3.791, 1.41, 4.443]]}}, "run_times": ["melt and quench on the learned potential PET-MAD-S 1.6 (with VASP's single points, to correct its pressure), 4 runs (99 atoms): 6,201 to 7,591 s each on 4 vCPUs (AMD EPYC).", "r²SCAN+rVV10 relaxation in VASP, 6 runs (99 to 102 atoms): 519 to 1,653 s each on 16 vCPUs (AMD EPYC, Intel Xeon).", "r²SCAN response to a field in VASP, 4 runs (99 to 102 atoms): 1,410 to 2,679 s each on 16 vCPUs (AMD EPYC).", "r²SCAN+rVV10 force constants in VASP, 4 runs (99 to 102 atoms): 1,139 to 3,195 s each on 16 vCPUs (AMD EPYC, Intel Xeon).", "r²SCAN+rVV10 elastic constants in VASP, 6 runs (99 to 102 atoms): 1,441 to 4,283 s each on 16 vCPUs (AMD EPYC, Intel Xeon).", "HSE06 levels in VASP, 4 runs (99 to 102 atoms): 247 to 324 s each on 16 vCPUs (AMD EPYC).", "r²SCAN optical spectrum in VASP, 4 runs (99 to 102 atoms): 504 to 1,074 s each on 16 vCPUs (AMD EPYC).", "melt and quench on the learned potential PET-MAD-S 1.6, 2 runs (102 atoms): 4,844 to 5,424 s each on 4 vCPUs (Intel Xeon)."]}